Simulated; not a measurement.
{"formula": "GdCo3P2", "space_group": "Pmmn", "property": "electric field gradients and quadrupole couplings", "method": {"name": "r²SCAN", "program": "dft", "known_error": "In our tests on 74 crystals, none a known magnet or with a U, 83 quadrupole couplings lay typically 10% from the measured ones, but small ones can be far off, and in four salts with nearly degenerate d orbitals Fe's Mössbauer splittings were mostly 1.6 to 3 times too large."}, "notes": ["The gradients are for atoms at rest. Vzz is the tensor's principal value of largest size. A coupling is the size of eQVzz/h, for the isotope's tabulated quadrupole moment Q (Stone, IAEA, INDC(NDS)-0833, 2021). A site's number counts its element's sites in the structure's order.", "Spin–orbit coupling is left out, which can move the gradients at and beside Gd. In our tests it moved some heavy elements' by next to nothing, and Bi's in Bi₂Se₃ by over half.", "The gradient at Gd1 and Gd2 is less sure than the known error says: in our tests on three metals, Gd's was 0.4 to 1.6 times the measured one.", "The gradients are those of the magnetic state, whose order, uneven filling of the orbitals or slight distortion can give a site a gradient or an asymmetry that the structure's symmetry forbids. Where it makes a site's atoms differ, the largest is given. An NQR line leaves out the hyperfine field of that order, which would split it.", "The remaining notes are on the crystal's structure and ground state.", "r²SCAN puts the magnetic metals Cr, Fe and Co too low in energy beside many of their compounds, so one that has been made can seem unstable, most of all where that element is among its competing phases.", "r²SCAN can give a metal moments that are too large, or that the real one lacks, and can choose the wrong order."], "caution": "Some of these results are doubtful; see the notes after them.", "structure": {"origin_choice": 2, "cell": {"a": 3.712, "b": 10.449, "c": 12.169}, "sites": [["Gd", "2a", 0.25, 0.25, 0.0219], ["Gd", "4e", 0.25, 0.0674, 0.2935], ["Co", "2a", 0.25, 0.25, 0.4874], ["Co", "2b", 0.25, 0.75, 0.3462], ["Co", "2b", 0.25, 0.75, 0.7966], ["Co", "4e", 0.25, 0.1314, 0.7885], ["Co", "4e", 0.25, 0.5476, 0.0701], ["Co", "4e", 0.25, 0.5833, 0.5047], ["P", "2b", 0.25, 0.75, 0.1588], ["P", "2b", 0.25, 0.75, 0.6167], ["P", "4e", 0.25, 0.0965, 0.6054], ["P", "4e", 0.25, 0.5577, 0.8856]], "relaxed_in": "r²SCAN", "starting_structure": "a calculated one from the Open Quantum Materials Database"}, "values": {"sites": {"Gd1": {"Vzz_1e21_V_per_m2": -1.87, "asymmetry": 0.83, "isotope": "155Gd", "quadrupole_coupling_size_MHz": 57.5, "highest_NQR_line_MHz": 31.9}, "Gd2": {"Vzz_1e21_V_per_m2": 3.71, "asymmetry": 0.75, "isotope": "155Gd", "quadrupole_coupling_size_MHz": 114, "highest_NQR_line_MHz": 62.0}, "Co1": {"Vzz_1e21_V_per_m2": 1.63, "asymmetry": 0.34, "Vzz_axis": "along a", "isotope": "59Co", "quadrupole_coupling_size_MHz": 16.5, "highest_NQR_line_MHz": 3.5}, "Co2": {"Vzz_1e21_V_per_m2": -2.53, "asymmetry": 0.3, "Vzz_axis": "along c (towards a neighbouring P)", "isotope": "59Co", "quadrupole_coupling_size_MHz": 25.7, "highest_NQR_line_MHz": 5.45}, "Co3": {"Vzz_1e21_V_per_m2": 8.78, "asymmetry": 0.01, "Vzz_axis": "along a", "isotope": "59Co", "quadrupole_coupling_size_MHz": 89.1, "highest_NQR_line_MHz": 19.1}, "Co4": {"Vzz_1e21_V_per_m2": -2.39, "asymmetry": 0.29, "Vzz_axis": "at 54° to its shortest bond (to P)", "isotope": "59Co", "quadrupole_coupling_size_MHz": 24.3, "highest_NQR_line_MHz": 5.16}, "Co5": {"Vzz_1e21_V_per_m2": -2.65, "asymmetry": 0.93, "Vzz_axis": "at 57° to its shortest bond (to P)", "isotope": "59Co", "quadrupole_coupling_size_MHz": 26.9, "highest_NQR_line_MHz": 5.23}, "Co6": {"Vzz_1e21_V_per_m2": -2.39, "asymmetry": 0.63, "Vzz_axis": "at 31° to its shortest bond (to P)", "isotope": "59Co", "quadrupole_coupling_size_MHz": 24.2, "highest_NQR_line_MHz": 4.98}, "P1": {"Vzz_1e21_V_per_m2": 1.27, "asymmetry": 0.2}, "P2": {"Vzz_1e21_V_per_m2": -2.13, "asymmetry": 0.45}, "P3": {"Vzz_1e21_V_per_m2": -3.01, "asymmetry": 0.38}, "P4": {"Vzz_1e21_V_per_m2": 1.52, "asymmetry": 0.43}}}, "ground_state": {"method": "r²SCAN", "program": "dft", "energy_above_hull_meV_per_atom": 8, "magnetic_order": "ferrimagnetic", "kind_of_order_is_decided_in_this_method": false}, "notes_on_the_results": {"notes": ["At Gd1, Gd2, P1, P2, P3 and P4, a coarser mesh of k-points may change the gradient by up to a quarter, or by 0.04 × 10²¹ V/m² where it is small.", "Where the asymmetry is near 1, Vzz's sign and axis say little.", "The remaining notes are on the crystal's structure and ground state.", "The magnetic order is undecided, since the lowest states are too close to rank with confidence."]}, "run_times": {"this_property": ["r²SCAN single point with electric field gradients (36 atoms, 240 k-points, spin-polarised): 7.3 min on 32 vCPUs (Intel Xeon).", "r²SCAN single point with electric field gradients (36 atoms, 126 k-points, spin-polarised): 5.8 min on 16 vCPUs (Intel Xeon).", "r²SCAN single point with electric field gradients, with its SCF unconverged (36 atoms, 126 k-points, spin-polarised): 13 min on 16 vCPUs (Intel Xeon).", "r²SCAN single point (36 atoms, 224 k-points, spin-polarised): 22 min on 16 vCPUs (Intel Xeon).", "Together these used 15 vCPU-hours."]}}